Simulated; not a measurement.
{"formula": "Tl3Ac2PuS6", "space_group": "C2/m", "property": "electric field gradients and quadrupole couplings", "method": {"name": "r²SCAN+rVV10", "program": "dft", "known_error": "In our tests on 74 crystals, none a known magnet or with a U, 83 quadrupole couplings lay typically 10% from the measured ones, but small ones can be far off, and in four salts with nearly degenerate d orbitals Fe's Mössbauer splittings were mostly 1.6 to 3 times too large."}, "notes": ["The gradients are for atoms at rest. Vzz is the tensor's principal value of largest size. A coupling is the size of eQVzz/h, for the isotope's tabulated quadrupole moment Q (Stone, IAEA, INDC(NDS)-0833, 2021). A site's number counts its element's sites in the structure's order.", "Spin–orbit coupling is left out, which can move the gradients at and beside Tl and Pu. In our tests it moved some heavy elements' by next to nothing, and Bi's in Bi₂Se₃ by over half.", "We haven't compared a gradient at Tl1, Tl2 and Ac with measurement, so the known error doesn't cover it.", "The gradients are those of the magnetic state, whose order, uneven filling of the orbitals or slight distortion can give a site a gradient or an asymmetry that the structure's symmetry forbids. Where it makes a site's atoms differ, the largest is given. An NQR line leaves out the hyperfine field of that order, which would split it.", "The remaining notes are on the crystal's structure and ground state.", "A partly filled 5f shell has several states in r²SCAN, and a calculation can end in one that is up to 0.1 eV per atom above the lowest, with another gap and another ranking of the magnetic orders.", "r²SCAN puts the filled 5f levels of plutonium too high and the empty ones too low, so the real gap may be much wider than r²SCAN's.", "With spin–orbit coupling a gap in r²SCAN+rVV10 is usually too narrow, so it needn't be nearer the real one than the gap without.", "r²SCAN+rVV10 can choose the wrong magnetic order, or give one to a crystal that really has none."], "caution": "The crystal's structure or ground state is in some doubt; see the notes after the results.", "structure": {"cell": {"a": 7.486, "b": 12.911, "c": 7.736, "beta": 108.7}, "sites": [["Tl", "2a", 0, 0, 0], ["Tl", "4g", 0, 0.3335, 0], ["Ac", "4h", 0, 0.1666, 0.5], ["Pu", "2d", 0, 0.5, 0.5], ["S", "4i", 0.2536, 0, 0.7139], ["S", "8j", 0.2282, 0.3416, 0.7087]], "relaxed_in": "r²SCAN+rVV10", "starting_structure": "a calculated one from the Alexandria database"}, "values": {"sites": {"Tl1": {"Vzz_1e21_V_per_m2": -6.07, "asymmetry": 0.78}, "Tl2": {"Vzz_1e21_V_per_m2": -5.17, "asymmetry": 0.15}, "Ac": {"Vzz_1e21_V_per_m2": 15.8, "asymmetry": 0.14}, "Pu": {"Vzz_1e21_V_per_m2": null}, "S1": {"Vzz_1e21_V_per_m2": 1.29, "asymmetry": 0.19, "Vzz_axis": "at 52° to its shortest bond (to Pu)", "isotope": "33S", "quadrupole_coupling_size_MHz": 2.16, "highest_NQR_line_MHz": 1.09}, "S2": {"Vzz_1e21_V_per_m2": 1.28, "asymmetry": 0.24, "Vzz_axis": "at 43° to its shortest bond (to Pu)", "isotope": "33S", "quadrupole_coupling_size_MHz": 2.15, "highest_NQR_line_MHz": 1.09}}}, "ground_state": {"method": "r²SCAN+rVV10", "program": "dft", "energy_above_hull_meV_per_atom": 38, "magnetic_order": "antiferromagnetic", "kind_of_order_is_decided_in_this_method": false}, "notes_on_the_results": {"notes": ["In 10²¹ V/m², Vzz comes out as +13.0 (asymmetry 0.50) at Pu. That isn't given as a value, since the f shell may be partly filled, and this calculation can't be relied on for which of its orbitals are filled.", "By Löwdin's projections, S1's p orbital along the axis of Vzz holds 1.52 electrons, and the two across it 1.55 each on average; S2's p orbital along the axis of Vzz holds 1.52 electrons, and the two across it 1.55 each on average. These counts move charge from anions to cations, so they compare only between sites with like neighbours, and to about 0.03 electron. In our tests an imbalance of under 0.2 electron followed the gradient poorly.", "The remaining notes are on the crystal's structure and ground state.", "The ground state's moments on plutonium are the spins alone, without the orbital moments that spin–orbit coupling brings. The real moments on plutonium, and their order, may be quite different, or they may vanish.", "The magnetic order is undecided, since the lowest states are too close to rank with confidence.", "The ground state's band edges weren't searched for again with spin–orbit coupling, so its gap with that may be too wide."]}, "run_times": {"this_property": ["r²SCAN+rVV10 single point with electric field gradients (24 atoms, 96 k-points, spin-polarised): 4.2 min on 16 vCPUs (Intel Xeon).", "r²SCAN+rVV10 single point (24 atoms, 96 k-points, spin-polarised): 6.1 min on 16 vCPUs (Intel Xeon).", "Together these used 2.7 vCPU-hours."]}}